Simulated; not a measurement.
{"formula": "DyNiBi", "space_group": "F-43m", "property": "electronic permittivity and Born charges", "method": {"name": "HSE06 perturbation theory, with the ions held, on the structure from r²SCAN", "program": "our DFT code", "known_error": "In our tests of HSE06 on 19 crystals without moments, the electronic permittivity was typically 2% from the measured one, and at worst 35% too low, but no tested crystal had 4f in the core."}, "notes": ["The indices and the reflectance, at normal incidence, hold well below the gap and above the vibrations, and the polarisability is by Clausius and Mossotti's relation.", "The structure's stability wasn't tested in HSE06.", "The values leave out spin–orbit coupling.", "The remaining notes are on the crystal's structure and ground state.", "Dy is calculated as trivalent, with its 4f electrons held in the core, so their moment and levels are left out. Its PAW file is pslibrary's, regenerated with an added f projector that was set by agreement with VASP.", "Without spin–orbit coupling, the gap in r²SCAN of a compound of Pb, Bi or Po can be far wider than the real one, as it is in PbTe and Bi₂Te₃.", "The ground state's values with spin–orbit coupling are our DFT code's without it, plus the changes that VASP finds in r²SCAN, since our DFT code can't add it with our PAW files that hold 4f electrons in the core."], "caution": "Some of these results are doubtful; see the notes after them.", "structure": {"cell": {"a": 6.428}, "sites": [["Dy", "4a", 0, 0, 0], ["Ni", "4c", 0.25, 0.25, 0.25], ["Bi", "4b", 0.5, 0.5, 0.5]], "relaxed_in": "r²SCAN", "starting_structure": "a calculated one from the Materials Project"}, "values": {"electronic_permittivity": 17.7, "refractive_index": 4.21, "principal_refractive_indices": [4.21, 4.21, 4.21], "birefringence": 0.0, "reflectance_below_the_gap": 0.38, "electronic_polarisability_Å3_per_formula_unit": 13.4, "electronic_permittivity_tensor": [[17.7, 0, 0], [0, 17.7, 0], [0, 0, 17.7]], "born_charges_e": [{"site": "Dy", "mean": 2.31}, {"site": "Ni", "mean": -1.88}, {"site": "Bi", "mean": -0.43}]}, "ground_state": {"method": "r²SCAN", "program": "our DFT code", "energy_above_hull_meV_per_atom": 0, "magnetic_order_without_4f_moments": "none"}, "notes_on_the_results": {"notes": ["Where the gap without exact exchange is narrow or closed, as it is here, HSE06's electronic permittivity can be far off.", "The remaining notes are on the crystal's structure and ground state.", "The ground state's band edges weren't searched for again with spin–orbit coupling, so its gap with that may be too wide."]}, "run_times": {"this_property": ["Our DFT code, HSE06 single point (3 atoms, 5×5×5 k-mesh): 15 s on 16 vCPUs (AMD EPYC).", "Our DFT code, HSE06 DFPT permittivity and Born charges with their ground state (3 atoms, 5×5×5 k-mesh, 8×8×8 non-uniform k-mesh for the field's response in a reduced basis, 3×3×3 k-mesh for the exact exchange in that response): 2.7 min on 16 vCPUs (AMD EPYC).", "Together these used 47 vCPU-minutes."]}}